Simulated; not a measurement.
{"formula": "CsFeF3", "space_group": "Cmmm", "property": "band gap", "method": {"name": "HSE06, without phonons or spin–orbit coupling", "program": "dft", "known_error": "In our tests on 44 magnetic insulators of 3d metals, HSE06 missed the measured gap, mostly an edge of absorption, by 0.7 eV on average, and was usually too wide."}, "notes": ["Whether the gap is direct is judged in the zone of the magnetic cell, which is twice as large as the crystal's primitive cell and folds its bands.", "Excitations within a partly filled d shell can absorb light far below this gap.", "The remaining notes are on the crystal's structure and ground state.", "r²SCAN+U can choose the wrong magnetic order, or give one to a crystal that really has none.", "With a U, an order of the d orbitals can distort a crystal far more than it really does."], "structure": {"cell": {"a": 5.919, "b": 6.068, "c": 4.337}, "sites": [["Cs", "2a", 0, 0, 0], ["Fe", "2c", 0.5, 0, 0.5], ["F", "2b", 0.5, 0, 0], ["F", "4f", 0.25, 0.25, 0.5]], "relaxed_in": "r²SCAN+U (U = 2.5 eV on Fe)", "starting_structure": "a calculated one from the Materials Project"}, "values": {"band_gap_eV": 4.18, "gap_type": "direct", "least_direct_gap_eV": 4.18, "sizes_of_the_largest_moments_within_atomic_spheres_μB": {"Fe": 3.53}}, "ground_state": {"method": "r²SCAN+U", "program": "dft", "energy_above_hull_meV_per_atom": 20, "band_gap_eV": 3.36, "magnetic_order": "antiferromagnetic"}, "notes_on_the_results": {"notes": ["The remaining notes are on the crystal's structure and ground state.", "The crystal's relaxation began in space group Pm-3m with 5 atoms in the primitive cell, and didn't keep that symmetry.", "The crystal lies 20 meV per atom above another structure of this formula, one from the Materials Project in space group Cmcm."]}, "run_times": {"this_property": ["HSE06 single point with band energies (10 atoms, 45 k-points, bands at 5 k-points, spin-polarised): 18 s on 16 vCPUs (AMD EPYC)."]}}